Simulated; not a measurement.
{"formula": "GeO2", "space_group": "P3_121", "property": "a dopant's or impurity's charge states, levels and formation energy", "of": {"defect": "As on O's site"}, "series": ["Guests on O's site in GeO2 (P3_121)", "As on O's site in different crystals"], "results": {"r²SCAN": {"method": {"name": "r²SCAN supercell at one k-point, searched from several starting structures in PBEsol, corrected for its size, and set against HSE06's band edges, with the energies of the states that are stable or nearly so from a larger supercell of 162 atoms", "program": "VASP 6.6.1 for the supercells and the alignment of the band edges, and our DFT code for the host's permittivities, gap in HSE06 and competing phases, with our own scripts for the search, the relaxations and the size correction", "known_error": "As it's run here, 23 levels of single acceptors were 0.20 eV from measured ones on average, or 48% of their mean depth, and mostly too deep. It gave no value for 1 more, which may be the harder ones. The tests of the method as it's run here weren't blind: the calculation, and our rules for which values count, were refined after results on those cases had been seen, though nothing was fitted to them. With earlier builds and no larger supercell, a blind test missed our pass mark on 15 acceptors, whose depths were 0.20 eV from measured ones on average (75% of the mean depth), and mostly too large. Formation energies were checked only for 8 interstitial 3d metals in Si, and were 0.43 eV (16%) from measured ones on average, and mostly too low.", "formation_energies": "They are VASP's, all raised by 0.09 eV, which is our DFT code's difference from it on single points at a charge of +1, each with its own elements. That is because VASP's PAW files here are lighter. At a charge of 0 the shifted energy still lies about 0.12 eV above our DFT code's."}, "values": {"host_band_gap_in_HSE06_eV": 5.49, "stable_charges": [5, 3, 1, 0, -1], "further_charges_may_be_stable": true, "transition_levels": [{"charges": "+5/+3", "above_valence_band_eV": 1.63, "below_conduction_band_eV": 3.86}, {"charges": "+3/+1", "above_valence_band_eV": 2.28, "below_conduction_band_eV": 3.2}, {"charges": "+1/0", "above_valence_band_eV": 3.12, "below_conduction_band_eV": 2.36}, {"charges": "0/-1", "above_valence_band_eV": 4.37, "below_conduction_band_eV": 1.12}], "formation_energy_with_fermi_level_at_valence_band_top_eV": {"+5": -8.51, "+4": -6.02, "+3": -5.25, "+2": -2.51, "+1": -0.69, "0": 2.43, "-1": 6.8}, "formation_energy_with_fermi_level_in_mid_gap_eV": 2.05, "growth_for_these_energies": {"favours_the_defect": "most", "chemical_potentials_from_elements_at_0_K_eV": {"As": -0.07, "O": -2.62}, "in_equilibrium_with": ["solid GeAs₂ from the Materials Project"]}, "unpaired_electrons": {"+5": 0, "+3": 0, "+1": 0, "0": 1, "-1": 0}, "capture_of_a_carrier": {"charge_before": -1, "captures": "hole", "zero_phonon_line_eV": 4.37, "relaxation_energy_eV": 1.16, "mean_phonon_energy_meV": 48, "huang_rhys_factor": 24.2, "classical_barrier_to_nonradiative_capture_eV": 2.22, "emission_peak_if_radiative_eV": 3.21, "emission_width_at_300_K_eV": 0.65}}, "bader_charges": {"method": "Bader's partition of r²SCAN's density in our DFT code, on VASP's structures and spins, in units of e. They are usually much smaller than formal charges.", "by_the_cell's_charge": {"+5": {"guest": 1.89, "atom_that_it_replaces": -1.27, "nearest_neighbours": [{"element": "O", "count": 3, "mean_charge": -1.19, "in_the_perfect_crystal": -1.27}]}, "+3": {"guest": 1.53, "atom_that_it_replaces": -1.27, "nearest_neighbours": [{"element": "O", "count": 1, "mean_charge": -1.2, "in_the_perfect_crystal": -1.27}]}, "+1": {"guest": 0.8, "atom_that_it_replaces": -1.27, "nearest_neighbours": [{"element": "O", "count": 1, "mean_charge": -1.17, "in_the_perfect_crystal": -1.27}]}, "0": {"guest": -0.04, "atom_that_it_replaces": -1.27, "nearest_neighbours": [{"element": "Ge", "count": 2, "mean_charge": 1.95, "in_the_perfect_crystal": 2.53}]}, "−1": {"guest": -0.38, "atom_that_it_replaces": -1.27, "nearest_neighbours": [{"element": "Ge", "count": 3, "mean_charge": 2.05, "in_the_perfect_crystal": 2.53}]}}}, "second_code": {"method": "Our DFT code repeated the stable states in r²SCAN as single points on VASP's structures and spins, with its own PAW files and its own energies of the elements. It then searched each for a lower electronic state, with the spin free and the atoms held. The structures, the band edges, any change in a larger supercell and any hydrogen-like estimate are taken from the first calculation, so those aren't checked.", "levels_above_valence_band": {"(+5/+3)": {"VASP_eV": 1.63, "dft_eV": 1.62, "difference_as_percent_of_the_gap": -0.2}, "(+3/+1)": {"VASP_eV": 2.28, "dft_eV": 2.3, "difference_as_percent_of_the_gap": 0.3}, "(+1/0)": {"VASP_eV": 3.12, "dft_eV": 3.0, "difference_as_percent_of_the_gap": -2.2}, "(0/−1)": {"VASP_eV": 4.37, "dft_eV": 4.45, "difference_as_percent_of_the_gap": 1.5}}, "formation_energy_from_the_elements_in_mid_gap": {"VASP_eV": 4.51, "dft_eV": 4.6, "difference_as_percent": 2.1}, "search_by_charge": {"+5": "It found no state more than 0.05 eV lower.", "+3": "It found no state more than 0.05 eV lower.", "+1": "It found no state more than 0.05 eV lower.", "0": "It found no state more than 0.05 eV lower.", "−1": "It found no state more than 0.05 eV lower."}}, "g0w0": {"method": "Our DFT code ran G₀W₀ from r²SCAN, without spin–orbit coupling, on the host's own cell, with a k-mesh of 3×3×3, and on the defect's closed shells, with the supercell's 72 sites and one k-point. A closed shell's quasiparticle gives the level with the atoms held, and our own code corrects that for the cell's size, taking its charge as a point. VASP's energy of the relaxation that follows is added where an electron leaves, and subtracted where one arrives. A level that takes several electrons at once is the mean of its steps. These levels weren't converged in the cell's size or checked against measurements, and a d or f level can depend strongly on the functional from which G₀W₀ starts.", "host's_gap_eV": 6.73, "levels": {"(+3/+1)": {"r²SCAN's_level_as_percent_of_HSE06's_gap": 42, "G₀W₀'s_level_above_its_valence_band_eV": 2.79, "as_percent_of_its_gap": 41, "steps": [{"from_charge": 3, "to_charge": 2, "G₀W₀'s_level_with_the_atoms_held_eV": 4.45, "change_in_a_larger_supercell_eV": -0.1}, {"from_charge": 1, "to_charge": 2, "G₀W₀'s_level_with_the_atoms_held_eV": 1.13, "r²SCAN's_relaxation_energy_eV": 1.39, "change_in_a_larger_supercell_eV": -0.28}]}, "(+1/0)": {"r²SCAN's_level_as_percent_of_HSE06's_gap": 57, "no_value_in_G₀W₀": "Some of the charge went to a band."}, "(0/−1)": {"r²SCAN's_level_as_percent_of_HSE06's_gap": 80, "G₀W₀'s_level_above_its_valence_band_eV": 5.12, "as_percent_of_its_gap": 76, "steps": [{"from_charge": -1, "to_charge": 0, "G₀W₀'s_level_with_the_atoms_held_eV": 3.96, "r²SCAN's_relaxation_energy_eV": 1.16, "change_in_a_larger_supercell_eV": -0.01}]}}}}, "HSE06": {"method": {"name": "HSE06 supercell at one k-point, with the atoms relaxed from where r²SCAN left them after a search in PBEsol, and also from where the other hybrid did, and corrected for its size, with r²SCAN's changes of energy in a larger supercell of 162 atoms", "program": "Our DFT code, after the semilocal runs in VASP 6.6.1, with our own scripts for the search, the relaxations and the size correction", "known_error": "As it's run here, 22 levels of single acceptors were 0.12 eV from measured ones on average, or 29% of their mean depth. It gave no value for 2 more, which may be the harder ones. The tests of the method as it's run here weren't blind: the calculation, and our rules for which values count, were refined after results on those cases had been seen, though nothing was fitted to them."}, "values": {"host_band_gap_eV": 5.59, "stable_charges": [5, 3, 1, 0, -1], "further_charges_may_be_stable": true, "transition_levels": [{"charges": "+5/+3", "above_valence_band_eV": 1.78, "below_conduction_band_eV": 3.8}, {"charges": "+3/+1", "above_valence_band_eV": 2.3, "below_conduction_band_eV": 3.28}, {"charges": "+1/0", "above_valence_band_eV": 3.05, "below_conduction_band_eV": 2.53}, {"charges": "0/-1", "above_valence_band_eV": 4.49, "below_conduction_band_eV": 1.09}]}}, "DD-RSH-CAM": {"method": {"name": "DD-RSH-CAM supercell at one k-point, with the atoms relaxed from where r²SCAN left them after a search in PBEsol, and also from where the other hybrid did, and corrected for its size, with r²SCAN's changes of energy in a larger supercell of 162 atoms", "program": "Our DFT code, after the semilocal runs in VASP 6.6.1, with our own scripts for the search, the relaxations and the size correction", "known_error": "As it's run here, 20 levels of single acceptors were 0.53 eV from measured ones on average, or 122% of their mean depth, and mostly too deep. We count that as a miss. It gave no value for 4 more, which may be the harder ones. The tests of the method as it's run here weren't blind: the calculation, and our rules for which values count, were refined after results on those cases had been seen, though nothing was fitted to them."}, "values": {"host_band_gap_eV": 8.38, "stable_charges": null, "transition_levels": [{"charges": "+7/+6", "above_valence_band_eV": null, "below_conduction_band_eV": null}, {"charges": "+6/+5", "above_valence_band_eV": null, "below_conduction_band_eV": null}, {"charges": "+5/+3", "above_valence_band_eV": 3.7, "below_conduction_band_eV": 4.68}, {"charges": "+3/+1", "above_valence_band_eV": 3.92, "below_conduction_band_eV": 4.46}, {"charges": "+1/0", "above_valence_band_eV": 4.41, "below_conduction_band_eV": 3.96}, {"charges": "0/-1", "above_valence_band_eV": 6.28, "below_conduction_band_eV": 2.09}], "capture_of_a_carrier": {"charge_before": -1, "captures": "hole", "zero_phonon_line_eV": 6.28, "relaxation_energy_eV": 1.01, "mean_phonon_energy_meV": 62, "huang_rhys_factor": 16.2, "classical_barrier_to_nonradiative_capture_eV": 6.93, "emission_peak_if_radiative_eV": 5.28, "emission_width_at_300_K_eV": 0.64}}}}, "formation_energy_from_the_elements_in_mid_gap": {"about": "The guest comes from its element at 0 K, and any atom that it replaces returns to its own, so no compound limits their chemical potentials. The Fermi level is in the middle of HSE06's gap, and each method has its own lowest charge there. The elements have r²SCAN's structures and magnetic orders in each method, but for weak moments and moves worth under 0.05 eV, and any change that r²SCAN found in a larger supercell is added in each. Unless it's noted otherwise, the r²SCAN and rev-vdW-DF2 values are VASP's, shifted by our DFT code's difference from it on single points in r²SCAN. The HSE06 value comes from the same code and supercells as its levels, with no dispersion forces. The rev-vdW-DF2 value comes from single points in VASP on r²SCAN's structures and spins, at each charge within 0.5 eV of the lowest in r²SCAN. HSE06's and rev-vdW-DF2's formation energies haven't been checked against measurements.", "r²SCAN": {"program": "VASP, shifted towards our DFT code", "charge": 1, "energy_eV": 4.6}, "HSE06": {"program": "our DFT code", "charge": 1, "energy_eV": 4.76, "by_charge_with_fermi_level_at_valence_band_top_eV": {"+5": -6.21, "+3": -2.64, "+1": 1.96, "0": 5.01, "−1": 9.51}}, "rev-vdW-DF2": {"program": "VASP, shifted towards our DFT code", "charge": 1, "energy_eV": 3.81}, "agreement": {"on_the_sign": "they agree", "spread_eV": 0.95, "spread_as_percent_of_the_mean_size": 22}}, "explaining_quantities": {"about": "These are for the first supercell, and the charges that came out stable, except those whose energy is only an estimate. Each functional relaxes from the last one's structure, and stops once it's predicted to gain under 8 meV more (16 in r²SCAN, after its first step), so distances may be a few hundredths of an Å off its own minimum, or still the last one's. One k-point can split bonds that should be equal, by as much as 6% for a soft centre in a narrow gap, and so a splitting of that size doesn't show a real distortion. A guest's move off its site may be false too. Orbitals are Kohn–Sham ones at the supercell's one k-point, which misses the band edges, and count from that functional's own valence-band top with no correction for the cell's charge, so they aren't transition levels. The nearest atoms needn't all be bonded.", "host_band_edges_on_r²SCAN's_structure_with_the_mean_potentials_aligned": {"r²SCAN": {"valence_band_top_eV": 0.0, "conduction_band_bottom_eV": 4.24}, "HSE06": {"valence_band_top_eV": -0.88, "conduction_band_bottom_eV": 4.61}}, "host_static_permittivity_in_r²SCAN_principal_values": [5.9, 5.9, 6.0], "r²SCAN": {"moments_and_shares": "within VASP's atomic spheres", "nearest_atoms_of_the_replaced_atom_Å": {"Ge": [1.76, 1.77]}, "by_charge": {"+5": {"nearest_atoms_Å": {"O": [1.77, 1.79, 2.11]}, "guest_off_its_site_Å": 2.04, "largest_move_of_a_host_atom_Å": 1.64, "the_cell's_moment_μB": 0, "highest_filled_orbital": {"eV": 0.57, "percent_on_the_guest": 0}, "lowest_empty_orbital": {"eV": 4.23, "percent_on_the_guest": 2}}, "+3": {"nearest_atoms_Å": {"O": [2.2]}, "guest_off_its_site_Å": 1.88, "largest_move_of_a_host_atom_Å": 1.38, "the_cell's_moment_μB": 0, "highest_filled_orbital": {"eV": 1.1, "percent_on_the_guest": 16}, "lowest_empty_orbital": {"eV": 3.79, "percent_on_the_guest": 30}}, "+1": {"nearest_atoms_Å": {"O": [1.82], "Ge": [2.44]}, "guest_off_its_site_Å": 1.1, "largest_move_of_a_host_atom_Å": 1.2, "the_cell's_moment_μB": 0, "highest_filled_orbital": {"eV": 1.23, "percent_on_the_guest": 28}, "lowest_empty_orbital": {"eV": 4.32, "percent_on_the_guest": 8}}, "0": {"nearest_atoms_Å": {"Ge": [2.3, 2.33], "O": [2.86]}, "guest_off_its_site_Å": 0.84, "largest_move_of_a_host_atom_Å": 0.39, "the_cell's_moment_μB": 1, "moment_on_the_guest_μB": 0.41, "highest_filled_orbital": {"eV": 1.94, "percent_on_the_guest": 59}, "lowest_empty_orbital": {"eV": 3.59, "percent_on_the_guest": 60}}, "-1": {"nearest_atoms_Å": {"Ge": [2.27, 2.31, 2.64]}, "guest_off_its_site_Å": 0.92, "largest_move_of_a_host_atom_Å": 0.47, "the_cell's_moment_μB": 0, "highest_filled_orbital": {"eV": 2.73, "percent_on_the_guest": 51}, "lowest_empty_orbital": {"eV": 4.65, "percent_on_the_guest": 2}}}}, "HSE06": {"moments_and_shares": "Hirshfeld's and Voronoi's, in our DFT code", "nearest_atoms_of_the_replaced_atom_Å": {"Ge": [1.74, 1.74]}, "by_charge": {"+5": {"nearest_atoms_Å": {"O": [1.74, 1.76, 2.1]}, "guest_off_its_site_Å": 2.2, "largest_move_of_a_host_atom_Å": 1.47, "the_cell's_moment_μB": 0, "highest_filled_orbital": {"eV": 0.61, "percent_on_the_guest": 21}, "lowest_empty_orbital": {"eV": 5.77, "percent_on_the_guest": 2}}, "+3": {"nearest_atoms_Å": {"O": [2.16]}, "largest_move_of_a_host_atom_Å": 1.41, "the_cell's_moment_μB": 0, "highest_filled_orbital": {"eV": 1.52, "percent_on_the_guest": 23}, "lowest_empty_orbital": {"eV": 4.95, "percent_on_the_guest": 43}}, "+1": {"nearest_atoms_Å": {"O": [1.81], "Ge": [2.41]}, "guest_off_its_site_Å": 1.05, "largest_move_of_a_host_atom_Å": 1.23, "the_cell's_moment_μB": 0, "highest_filled_orbital": {"eV": 1.6, "percent_on_the_guest": 37}, "lowest_empty_orbital": {"eV": 5.76, "percent_on_the_guest": 11}}, "0": {"nearest_atoms_Å": {"Ge": [2.31, 2.32]}, "guest_off_its_site_Å": 0.85, "largest_move_of_a_host_atom_Å": 0.4, "the_cell's_moment_μB": 1, "moment_on_the_guest_μB": 0.7, "highest_filled_orbital": {"eV": 2.39, "percent_on_the_guest": 64}, "lowest_empty_orbital": {"eV": 4.84, "percent_on_the_guest": 60}}, "-1": {"nearest_atoms_Å": {"Ge": [2.28, 2.3, 2.7]}, "guest_off_its_site_Å": 0.94, "largest_move_of_a_host_atom_Å": 0.48, "the_cell's_moment_μB": 0, "highest_filled_orbital": {"eV": 3.41, "percent_on_the_guest": 57}, "lowest_empty_orbital": {"eV": 6.21, "percent_on_the_guest": 2}}}}, "DD-RSH-CAM": {"moments_and_shares": "Hirshfeld's and Voronoi's, in our DFT code", "by_charge": {"+7": {"is_settled": false, "nearest_atoms_Å": {"O": [1.65, 1.67, 1.7, 1.77]}, "guest_off_its_site_Å": 2.91, "largest_move_of_a_host_atom_Å": 2.17, "the_cell's_moment_μB": 0, "highest_filled_orbital": {"eV": 0.83, "percent_on_the_guest": 0}, "lowest_empty_orbital": {"eV": 7.64, "percent_on_the_guest": 17}}, "+6": {"is_settled": false, "nearest_atoms_Å": {"O": [1.7, 1.85, 2.05]}, "guest_off_its_site_Å": 2.62, "largest_move_of_a_host_atom_Å": 1.85, "the_cell's_moment_μB": 1, "moment_on_the_guest_μB": 0.5, "highest_filled_orbital": {"eV": 1.1, "percent_on_the_guest": 41}, "lowest_empty_orbital": {"eV": 5.7, "percent_on_the_guest": 47}}, "+5": {"is_settled": false, "nearest_atoms_Å": {"O": [1.74, 2.08]}, "guest_off_its_site_Å": 2.34, "largest_move_of_a_host_atom_Å": 1.52, "the_cell's_moment_μB": 0, "highest_filled_orbital": {"eV": 1.12, "percent_on_the_guest": 40}, "lowest_empty_orbital": {"eV": 8.57, "percent_on_the_guest": 3}}, "+3": {"is_settled": false, "nearest_atoms_Å": {"O": [2.14]}, "guest_off_its_site_Å": 1.64, "largest_move_of_a_host_atom_Å": 1.44, "the_cell's_moment_μB": 0, "highest_filled_orbital": {"eV": 2.3, "percent_on_the_guest": 28}, "lowest_empty_orbital": {"eV": 7.28, "percent_on_the_guest": 48}}, "+1": {"is_settled": false, "nearest_atoms_Å": {"O": [1.78], "Ge": [2.41]}, "guest_off_its_site_Å": 1.01, "largest_move_of_a_host_atom_Å": 1.29, "the_cell's_moment_μB": 0, "highest_filled_orbital": {"eV": 2.36, "percent_on_the_guest": 43}, "lowest_empty_orbital": {"eV": 8.46, "percent_on_the_guest": 14}}, "0": {"is_settled": false, "nearest_atoms_Å": {"Ge": [2.3, 2.31]}, "guest_off_its_site_Å": 0.85, "largest_move_of_a_host_atom_Å": 0.43, "the_cell's_moment_μB": 1, "moment_on_the_guest_μB": 0.72, "highest_filled_orbital": {"eV": 3.04, "percent_on_the_guest": 68}, "lowest_empty_orbital": {"eV": 7.33, "percent_on_the_guest": 62}}, "-1": {"is_settled": false, "nearest_atoms_Å": {"Ge": [2.26, 2.26]}, "guest_off_its_site_Å": 0.89, "largest_move_of_a_host_atom_Å": 0.53, "the_cell's_moment_μB": 0, "highest_filled_orbital": {"eV": 4.67, "percent_on_the_guest": 63}, "lowest_empty_orbital": {"eV": 9.06, "percent_on_the_guest": 1}}}}}, "structure": {"host": {"relaxed_in": "r²SCAN", "relaxed_by": "our DFT code", "cell": {"a": 4.988, "c": 5.674}, "sites": [["Ge", "3a", 0.4511, 0, "1/3"], ["O", "6c", 0.093, 0.6968, 0.4232]], "starting_structure": "a measured one from the Crystallography Open Database"}, "defect_in_r²SCAN": {"supercell_vectors_Å": [[-4.988, -8.639, 0.0], [-9.975, 0.0, 0.0], [0.0, 0.0, -11.349]], "the_16_nearest_atoms_from_the_guest_by_charge_Å": {"+5": [["O", -1.06, -0.9, -1.09], ["O", 0.87, -1.44, 0.59], ["O", -1.48, 0.06, 1.5], ["O", 1.01, 0.44, 2.5], ["Ge", 1.84, -1.11, 2.06], ["Ge", -0.58, -2.53, -1.61], ["Ge", -0.65, 0.59, 3.05], ["O", -1.12, 2.28, -2.05], ["O", 0.97, -2.24, -2.35], ["Ge", -3.25, 0.2, 1.04], ["O", -1.54, 3.08, 0.64], ["O", -3.33, 1.2, -0.39], ["Ge", -2.38, 2.6, -0.83], ["O", 0.95, 1.13, -3.44], ["Ge", -0.75, 1.48, -3.53], ["O", -0.95, -3.77, -0.45]], "+3": [["O", 1.51, 0.67, -0.49], ["O", -1.01, 1.92, 0.41], ["O", 1.36, -0.12, 2.22], ["O", -1.32, -1.73, 1.45], ["O", 1.13, -2.34, 0.57], ["Ge", -0.02, -0.26, -2.65], ["O", -0.54, 1.44, -2.73], ["Ge", 2.26, 2.24, -0.07], ["Ge", -0.43, -3.13, 0.88], ["Ge", 2.17, -1.67, 1.88], ["Ge", -0.22, 2.8, 1.83], ["O", -3.27, 0.53, -0.55], ["Ge", -2.73, 2.16, -0.15], ["O", 1.44, 3.0, 1.3], ["O", -0.44, 1.71, 3.19], ["Ge", 0.57, 0.38, 3.76]], "+1": [["O", 0.14, -0.01, 1.82], ["Ge", 1.74, 1.46, -0.89], ["Ge", 1.84, -1.63, -0.03], ["O", -1.99, 1.66, 0.27], ["O", -2.2, -1.33, 1.29], ["O", -1.58, -1.94, -1.61], ["Ge", -1.38, -0.54, 2.64], ["O", 0.84, -3.1, -0.04], ["O", 0.3, 2.98, 1.25], ["O", -2.03, 0.76, -2.41], ["O", 3.01, 1.59, 0.34], ["O", 0.95, 2.92, -1.53], ["Ge", -1.51, -0.82, -2.99], ["Ge", -3.09, 1.24, -1.09], ["O", 0.18, -0.57, -3.45], ["Ge", -0.48, -3.28, -1.23]], "0": [["Ge", 1.87, 1.2, -0.6], ["Ge", 0.95, -1.51, 1.49], ["O", -2.26, 1.54, 0.85], ["O", 0.07, -0.72, -2.86], ["O", -1.8, -2.1, -1.05], ["O", 0.97, 2.69, -1.0], ["O", -2.27, 0.62, -1.95], ["Ge", -1.62, -0.96, -2.4], ["O", 0.21, -0.96, 3.03], ["O", 0.37, -3.1, 0.91], ["O", 0.1, 2.72, 1.84], ["O", -2.31, -1.52, 1.85], ["O", 2.92, 1.38, 0.83], ["Ge", -0.65, -3.35, -0.52], ["Ge", -3.25, 1.08, -0.54], ["O", 2.87, 0.8, -2.01]], "-1": [["Ge", 1.88, 1.11, -0.62], ["Ge", 1.0, -1.52, 1.42], ["Ge", -1.28, -0.86, -2.14], ["O", -2.31, 1.6, 0.92], ["O", 0.32, -0.64, -2.91], ["O", -2.19, 0.69, -1.94], ["O", 1.07, 2.66, -1.01], ["O", -1.8, -2.22, -1.06], ["O", 0.32, -1.01, 3.02], ["O", -2.24, -1.52, 1.88], ["O", 2.94, 1.31, 0.83], ["O", 0.43, -3.16, 0.94], ["O", 0.16, 2.8, 1.88], ["Ge", -3.18, 1.11, -0.54], ["Ge", -0.59, -3.38, -0.49], ["O", 2.98, 0.79, -2.0]]}}}, "notes": {"on all the methods": ["Charges from +7 to −1 were calculated, in a supercell of 72 atoms whose images lie 10.0 Å apart. There, at one mean-value k-point, away from Γ, VASP relaxed 176 defect structures with PBEsol, and then, with r²SCAN, the best at each charge that the defect held. A relaxation stops, often at its first step in the second functional, once it is predicted to gain under 4 meV more in the first or 8 meV in the second (16 after its first step), and that gain is counted. One that runs out of steps may have up to 50 meV left. The size correction (after Kumagai and Oba) uses a static permittivity of 5.9 to 6.0 by axis. Of the structures in PBEsol, 76 began from random distortions, at charges of +6, +5, +3, +2, +1, 0 and −1, and twelve of these came to no usable end. Where PBEsol left other forms near the best there, the lowest few were relaxed in r²SCAN too. Last, 23 in PBEsol began from the best structure of a nearby charge, which led to a lower state at a charge of +5. That stage, with its finds carried to nearby charges, lowered the first supercell's own state by 1.56 eV at +5 and 0.40 eV at +4. Since the first supercell's size can decide between close structures, eight more of them, at charges of +7, +5 and +3, were relaxed in r²SCAN in a larger one too. No clearly lower state came of that.", "At a charge of +5 it has moved so far that it is really an interstitial beside a vacancy.", "At a charge of +7 and +5 the larger supercell changed the energy by far more than is usual, so the two cells may have relaxed to different structures, and the energies and levels there are less sure.", "Only the nearest neighbours are listed, so longer bonds may be left out.", "Every value leaves out spin–orbit coupling, which in r²SCAN hardly changes the host's gap.", "The host was relaxed with its symmetry kept. On a coarser k-mesh that both codes took, VASP's gap with the supercell's PAW files differs from our DFT code's in HSE06 by −0.032 eV (−0.6%), and in DD-RSH-CAM by −0.039 eV (−0.5%).", "DD-RSH-CAM's share of exact exchange comes from the electronic permittivity in r²SCAN, and wasn't made self-consistent. Fitted to the screening in the random-phase approximation on r²SCAN's bands, its inverse range is 1.37 Å⁻¹.", "The search can still miss a lower structure. In 91 settled defects of a random sample, twelve further random starting structures at each charge that they held lowered the least energy at some Fermi level by over 0.1 eV in 11, in r²SCAN's first supercell. The median of those falls was 0.4 eV (17% of the gap), and the largest 1.9 eV. Counting unstable charges too, 27 of 424 states fell by over 0.1 eV. This record's values include no such further random structures.", "At a charge of +4, the search's last stage replaced its earlier state, for a gain of under 0.5 eV. That earlier state could still be the lower in a larger supercell or a hybrid.", "To scale any error here, 0.1 eV is 1.8% of this crystal's gap in HSE06. The tests and other runs of ours that the methods' notes cite mostly used earlier builds of the programs."], "on r²SCAN": ["Aligned by the mean electrostatic potential, HSE06's valence-band top lies 0.88 eV below r²SCAN's, and its conduction-band bottom 0.37 eV above r²SCAN's, whose gap is 4.24 eV with the supercell's settings. Unless it is said below, a deep level stays put while those edges move, so its depth changes by that edge's shift.", "With r²SCAN, VASP also relaxed the states that are stable or nearly so in a larger supercell, of 162 atoms whose images lie 14.3 Å apart, and corrected them likewise. One more state was run in that cell, but at a charge of +6, a carrier that was held in the first cell didn't stay localised there by our test, which can be too strict, so its energy is less sure. The results include those changes, while the structures and the relaxation that follows a capture are the first cell's. Any other charge takes the change of the nearest one that was repeated. Counting from the valence-band top, the first cell alone gave (+5/+3) at 2.33 eV; (+3/+1) at 2.47 eV; (+1/0) at 3.12 eV; (0/−1) at 4.37 eV. A still larger cell might move (+5/+3), (+3/+1) and the formation energy by up to as much again, either way.", "The level (+5/+3) takes more than one electron at once (negative U), and there the charge +4 lies 0.86 eV higher. The level (+3/+1) takes more than one electron at once (negative U), and there the charge +2 lies 0.47 eV higher.", "At a charge of −1, it has 3 Ge at 2.27 to 2.64 Å, where O had 2 Ge at 1.75 Å, and lies 0.9 Å off the site. At a charge of 0, with one unpaired electron and 69% of the atoms' spin on one As, it has 2 Ge at 2.30 to 2.33 Å, where O had 2 Ge at 1.75 Å, and lies 0.8 Å off the site. At a charge of +1, it has 1 O at 1.82 Å, where O had 2 Ge at 1.75 Å (of which 2 Ge are now 2.45 Å away), and lies 1.1 Å off the site, and one Ge atom has moved 1.2 Å off its site. At a charge of +5, it has 3 O at 1.77 to 2.11 Å, where O had 2 Ge at 1.75 Å (of which 2 Ge are now 2.98 to 4.69 Å away), and lies 2.0 Å off the site, and 3 Ge atoms have moved 1.3 to 1.6 Å off their sites.", "At a charge of −1 the defect can capture a hole from the valence-band top, which frees 4.37 eV. The atoms then move, by 5.5 amu^½ Å in mass-weighted distance, and give 1.16 eV to phonons, so the emission peaks at 3.21 eV. Of that relaxation, 0.31 eV is the correction for the cell's size, mostly for the ions' polarisation beyond it. The motion and its forces are only those within the cell. By the forces that set off that motion, the phonons' mean energy is 48 meV, and so the Huang–Rhys factor is 24. That makes the band 0.55 eV wide at half its height in the cold, and 0.65 eV at 300 K. The two states' parabolas cross 2.2 eV up, which is the classical barrier to capture without light. Any error in HSE06's gap passes into these energies. Stiff modes rule the phonons' mean energy, so the Huang–Rhys factor is a lower bound. The hole is taken from its band's edge, though by this method it first traps itself in this crystal, by 0.81 eV, which would lower the zero-phonon line by as much. In our tests of an earlier version of this method in GaN, emission peaks were 0.15 to 0.9 eV too low, or 4 to 26% of its gap.", "At a charge of +5 the correction for the cell's size is 5.0 eV. It takes the charge as a point, and hasn't been tested here at so high a charge, so what rests on that state is less sure than usual.", "At a charge of +6 the atoms that have moved form a chain of bonds from the defect to its own image, and that structure has no energy from a larger supercell. In r²SCAN, 58 other states with such a chain rose in one by a median of 0.4 eV (6% of the gap) more than is usual for their crystal and charge, so the energy and levels at that charge aren't settled.", "These numbers aren't settled, and are only for information. With the Fermi level at the valence-band top, the formation energy came out at −7.62 eV at a charge of +6.", "With the Fermi level at the valence-band top, the formation energy is −5.86 eV at a charge of +7. By these runs that charge is never stable, and in a larger cell the defect may not keep it.", "O₂ is taken as no richer than at 1000 K and 1 bar, and all else is at 0 K. With the Fermi level less than 1.75 eV above the valence-band top its energy is below zero, so it would form until it had pushed the Fermi level back.", "The size correction reaches 5.0 eV in the first supercell, so the energy at a charge of +5, +4 and +3 is less sure. HSE06 often makes so wide a gap too narrow, by a few tenths of an eV or, in the widest, by over 2 eV, so levels may lie further from one edge or both than is given, and one just inside the true gap may be missed. The edges' error also passes into the formation energies of charged states, and of those with a shallow or localised carrier.", "The chemical potentials rest on energies at 0 K in r²SCAN, by our DFT code, of the elements, the host and any competing phases, each relaxed within its symmetry and searched for lower magnetic states in small cells. Those phases were picked from lists of known and predicted crystals by earlier calculations and learned potentials' estimates, so one may have been missed. Unmeasured cells that seem to be only the host with a little of the guest weren't counted.", "The formation energy depends only on the difference between the two chemical potentials, and other pairs may give the same.", "No stable state was found at +7, but the search can miss the new bonds by which this As would give up its last two electrons. So a level may be missing, and the formation energy too high."], "on HSE06": ["Our DFT code then relaxed the perfect cell and 13 of the defect's structures in HSE06, on the same lattice. The perfect cell's atoms moved by up to 0.06 Å, which gained 0.86 eV, and the defect's structures were given the same moves beforehand. The valence-band top and the gap of 5.58 eV are HSE06's by our DFT code for the crystal's own cell, whose atoms were relaxed likewise, but on a k-mesh and with its symmetry kept. That widened the gap by 0.10 eV.", "At each structure's end our DFT code searched for a lower electronic state, with the net spin free. The atoms were held in that search, so it can miss a state that is lower only once they have moved. For the states that count it found none more than 0.03 eV lower.", "At a charge of +7 the defect was also relaxed from the structure and spin that it has in DD-RSH-CAM, which gave the state that counts, whose gain on relaxing is from there. At a charge of +6 the defect was also relaxed from the structure and spin that it has in DD-RSH-CAM, which gave the state that counts, whose gain on relaxing is from there. At a charge of +3 the defect was also relaxed from the structure and spin that it has in DD-RSH-CAM, which gave no clearly lower state that it holds tightly. At a charge of −1 the defect was also relaxed from the structure and spin that it has in DD-RSH-CAM, which gave no clearly lower state that it holds tightly.", "With r²SCAN, VASP also relaxed the states that are stable or nearly so in a larger supercell, of 162 atoms whose images lie 14.3 Å apart, and corrected them likewise. One more state was run in that cell, but at a charge of +6, a carrier that was held in the first cell didn't stay localised there by our test, which can be too strict, so its energy is less sure. HSE06 wasn't run in that cell, and its energies at those charges are given the same changes. A still larger cell might move a level by up to as much again, either way. Any other charge takes the change of the nearest one that was repeated.", "As the Fermi level rises through the gap, the defect's charge goes from +5 to +3, then +1, then 0, then −1. (+5/+3) lies 1.78 eV above the valence-band top and 3.80 eV below the conduction-band bottom. It takes more than one electron at once (negative U), and there the charge +4 lies 1.07 eV higher. (+3/+1) lies 2.30 eV above the valence-band top and 3.28 eV below the conduction-band bottom.", "Counting from the valence-band top, the study from r²SCAN's energies, in HSE06's gap of 5.49 eV on r²SCAN's structure, has (+5/+3) at 1.63 eV; (+3/+1) at 2.28 eV; (+1/0) at 3.13 eV; (0/−1) at 4.37 eV.", "The defect's own relaxation in HSE06 gained 0.93 eV at +7, 0.73 eV at +6, 0.59 eV at +5, 0.20 eV at +4, 0.19 eV at +3, 0.09 eV at +2, 0.12 eV at +1, 0.04 eV at 0 and 0.06 eV at −1.", "Of that relaxation, 0.32 eV is the correction for the cell's size, mostly for the ions' polarisation beyond it. The motion and its forces are only those within the cell. By the forces that set off that motion, the phonons' mean energy is 51 meV, and so the Huang–Rhys factor is 23. That makes the band 0.58 eV wide at half its height in the cold, and 0.67 eV at 300 K. The two states' parabolas cross 2.3 eV up, which is the classical barrier to capture without light. Any error in HSE06's gap passes into these energies. Stiff modes rule the phonons' mean energy, so the Huang–Rhys factor is a lower bound. This hybrid's light, as it's calculated here, wasn't checked against measurement.", "At a charge of +5 the correction for the cell's size is 4.2 eV. It takes the charge as a point, and hasn't been tested here at so high a charge, so what rests on that state is less sure than usual.", "HSE06 often makes so wide a gap too narrow, by a few tenths of an eV or, in the widest, by over 2 eV, so levels may lie further from one edge or both than is given, and one just inside the true gap may be missed.", "No stable state was found at +7, but the search can miss the new bonds by which this As would give up its last two electrons. So a level may be missing, and the formation energy too high."], "on DD-RSH-CAM": ["Our DFT code then relaxed the perfect cell and eleven of the defect's structures in DD-RSH-CAM, on the same lattice. The perfect cell's atoms moved by up to 0.12 Å, which gained 3.44 eV, and the defect's structures were given the same moves beforehand. The valence-band top and the gap of 8.38 eV are DD-RSH-CAM's by our DFT code for the crystal's own cell, whose atoms were relaxed likewise, but on a k-mesh and with its symmetry kept. That widened the gap by 0.43 eV. DD-RSH-CAM's share of exact exchange falls from 100% at short range to 34% at long range, which is the inverse of the crystal's electronic permittivity, and is half way between at 0.3 Å.", "At a charge of +6 the atoms that have moved form a chain of bonds from the defect to its own image, and that structure has no energy from a larger supercell. In r²SCAN, 58 other states with such a chain rose in one by a median of 0.4 eV (6% of the gap) more than is usual for their crystal and charge, so the energy and levels at that charge aren't settled.", "At each structure's end our DFT code searched for a lower electronic state, with the net spin free. The atoms were held in that search, so it can miss a state that is lower only once they have moved. For the states that count it found none more than 0.03 eV lower.", "At a charge of +3 the defect was also relaxed from the structure and spin that it has in HSE06, which gave no clearly lower state that it holds tightly. At a charge of −1 the defect was also relaxed from the structure and spin that it has in HSE06, which gave no clearly lower state that it holds tightly.", "With r²SCAN, VASP also relaxed the states that are stable or nearly so in a larger supercell, of 162 atoms whose images lie 14.3 Å apart, and corrected them likewise. One more state was run in that cell, but at a charge of +6, a carrier that was held in the first cell didn't stay localised there by our test, which can be too strict, so its energy is less sure. DD-RSH-CAM wasn't run in that cell, and its energies at those charges are given the same changes. A still larger cell might move a level by up to as much again, either way. Any other charge takes the change of the nearest one that was repeated.", "As the Fermi level rises through the gap, the defect's charge seems to go from +7 to +6, then +5, then +3, then +1, then 0, then −1. (+7/+6) isn't settled, and came out 0.28 eV above the valence-band top and 8.10 eV below the conduction-band bottom. (+6/+5) isn't settled, and came out 0.49 eV above the valence-band top and 7.89 eV below the conduction-band bottom. (+5/+3) lies 3.70 eV above the valence-band top and 4.68 eV below the conduction-band bottom. It takes more than one electron at once (negative U), and there the charge +4 lies 1.29 eV higher. (+3/+1) lies 3.92 eV above the valence-band top and 4.46 eV below the conduction-band bottom. It takes more than one electron at once (negative U), and there the charge +2 lies 0.83 eV higher. (+1/0) lies 4.41 eV above the valence-band top and 3.96 eV below the conduction-band bottom. (0/−1) lies 6.28 eV above the valence-band top and 2.09 eV below the conduction-band bottom.", "Counting from the valence-band top, the study from r²SCAN's energies, in HSE06's gap of 5.5 eV, has (+5/+3) at 1.63 eV; (+3/+1) at 2.28 eV; (+1/0) at 3.13 eV; (0/−1) at 4.37 eV. That puts (+5/+3) 3.86 eV, (+3/+1) 3.20 eV, (+1/0) 2.36 eV and (0/−1) 1.12 eV below HSE06's conduction-band bottom.", "At a charge of −1, it has 2 Ge at 2.26 Å, where O had 2 Ge at 1.70 Å, and lies 0.9 Å off the site. At a charge of 0, with one unpaired electron and 72% of the atoms' spin on one As, it has 2 Ge at 2.31 Å, where O had 2 Ge at 1.70 Å, and lies 0.8 Å off the site. At a charge of +1, it has 1 O at 1.78 Å, where O had 2 Ge at 1.70 Å (of which 2 Ge are now 2.41 Å away), and lies 1.0 Å off the site, and one Ge atom has moved 1.3 Å off its site.", "The defect's own relaxation in DD-RSH-CAM gained 3.12 eV at +7, 2.09 eV at +6, 2.08 eV at +5, 0.80 eV at +4, 0.70 eV at +3, 0.42 eV at +2, 0.45 eV at +1, 0.11 eV at 0 and 0.21 eV at −1.", "At a charge of −1 the defect can capture a hole from the valence-band top, which frees 6.28 eV. The atoms then move, by 3.3 amu^½ Å in mass-weighted distance, and give 1.01 eV to phonons, so the emission peaks at 5.28 eV. Of that relaxation, 0.34 eV is the correction for the cell's size, mostly for the ions' polarisation beyond it. The motion and its forces are only those within the cell. By the forces that set off that motion, the phonons' mean energy is 62 meV, and so the Huang–Rhys factor is 16. That makes the band 0.59 eV wide at half its height in the cold, and 0.64 eV at 300 K. The two states' parabolas cross 6.9 eV up, which is the classical barrier to capture without light. Any error in DD-RSH-CAM's gap passes into these energies. Stiff modes rule the phonons' mean energy, so the Huang–Rhys factor is a lower bound. This hybrid's light, as it's calculated here, wasn't checked against measurement.", "At a charge of +7 and +6 even the tetrahedra far from the defect turn, though they keep their bonds, so the energy there depends more than usual on the cell's size. That near the valence-band top, and at so high a charge, (+7/+6) may not lie in the gap at all, given the error of the correction for the cell's size. At a charge of +7 the correction for the cell's size is 8.9 eV. It takes the charge as a point, and hasn't been tested here at so high a charge, so what rests on that state is less sure than usual.", "In our tests on oxides of Zn, Cd or main-group metals, DD-RSH-CAM's gap was usually wider than the measured one, in nine of them by 0.7 eV on average. So this gap may be too wide, and levels may lie nearer one edge or both than is given."]}, "run_times": ["HSE06 single point, with a search for lower states, in our DFT code, 2 runs (72 atoms): 205 to 563 s each on 8 vCPUs (AMD EPYC, Intel Xeon).", "HSE06 relaxation, with a search for lower states, in our DFT code, 15 runs (72 atoms): 194 to 1,779 s each on 8 vCPUs (AMD EPYC, Intel Xeon).", "HSE06 band edges of the host in our DFT code (9 atoms): 13 s on 16 vCPUs (AMD EPYC).", "HSE06 relaxation of the host's own cell in our DFT code (9 atoms): 27 s on 8 vCPUs (AMD EPYC).", "HSE06 band edges of the host in our DFT code (9 atoms): 71 s on 8 vCPUs (Intel Xeon).", "DD-RSH-CAM single point, with a search for lower states, in our DFT code, 2 runs (72 atoms): 363 to 493 s each on 8 vCPUs (AMD EPYC).", "DD-RSH-CAM relaxation, with a search for lower states, in our DFT code, 13 runs (72 atoms): 320 to 6,767 s each on 8 vCPUs (AMD EPYC, Intel Xeon).", "DD-RSH-CAM band edges of the host in our DFT code (9 atoms): 24 s on 16 vCPUs (AMD EPYC).", "DD-RSH-CAM relaxation of the host's own cell in our DFT code (9 atoms): 123 s on 8 vCPUs (Intel Xeon).", "DD-RSH-CAM band edges of the host in our DFT code (9 atoms): 52 s on 8 vCPUs (Intel Xeon).", "HSE06 single point of a reference in our DFT code, 2 runs (2 atoms): 10 to 57 s each on 8 vCPUs (AMD EPYC).", "r²SCAN single point, with a search for lower states, in our DFT code, 6 runs (72 atoms): 39 to 153 s each on 8 vCPUs (AMD EPYC, Intel Xeon).", "r²SCAN single point of a reference in our DFT code, 2 runs (2 atoms): 6 to 9 s each on 8 vCPUs (AMD EPYC).", "G₀W₀ of the host in our DFT code (9 atoms): 6 s on 16 vCPUs (AMD EPYC).", "G₀W₀ of a doped supercell in our DFT code, 3 runs (72 atoms): 175 to 432 s each on 16 vCPUs (AMD EPYC, Intel Xeon)."]}